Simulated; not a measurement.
{"formula": "La2Ru3Sn5", "space_group": "Ibam", "property": "relaxed structure and formation energy", "method": {"name": "r²SCAN", "program": "dft", "known_error": "On alloys and other crystals with few anions or none in our tests, it missed measured formation enthalpies by 0.05 eV per atom and volumes by 1.5% on average. Its competing phases and elements may have used any of our builds. Put on one zero, their energies agreed within 0.13 meV per atom in nine of ten, but about one magnetic run in fifty ended in another state."}, "notes": ["A learned potential took the relaxation's first steps, and DFT finished it. No distortion of lower symmetry was looked for, except any that an order of spins or orbitals brings, so the crystal may be unstable against one.", "The values with spin–orbit coupling rest on a further run, with no atom moved. All the others leave it out.", "The hull is built from a list of measured and predicted phases of these elements, in the same method. Most of those were relaxed by a learned potential and then loosely by DFT, which in a few left the potential's cell as it was.", "In our tests the cohesive energies of 22 transition metals missed by 0.4 eV per atom on average, and a compound carries its elements' errors in proportion.", "The states at the Fermi level are averaged over about 0.1 eV.", "A label such as Ru1 counts that element's sites, in the structure's order.", "The formation energy is relative to double hcp La, hcp Ru and grey Sn.", "Our list of phases has no other structure of this formula, so none was compared.", "r²SCAN puts grey tin, the reference for Sn, about 0.1 eV per atom too far below white tin, the metal (against the real difference in Mehl et al., arXiv:2010.07168). So a metal's formation energy can be about 0.1 eV too high for each Sn atom, as our fit to measured intermetallics also finds, with a wide scatter. That changes its energy above the hull only where elemental Sn is a competing phase."], "structure": {"cell": {"a": 10.688, "b": 13.44, "c": 6.266}, "sites": [["La", "8j", 0.2259, 0.3539, 0], ["Ru", "4a", 0, 0, 0.25], ["Ru", "8j", 0.0926, 0.6466, 0], ["Sn", "4b", 0.5, 0, 0.25], ["Sn", "8g", 0, 0.2099, 0.25], ["Sn", "8j", 0.1768, 0.0814, 0]], "relaxed_in": "r²SCAN", "before_relaxation": {"source": "a guess, made by putting other elements into another crystal's structure, and relaxing or resizing it with learned potentials", "space_group": "Ibam", "cell": {"a": 10.671, "b": 13.403, "c": 6.267}, "sites": [["La", "8j", 0.2287, 0.3503, 0], ["Ru", "4a", 0, 0, 0.25], ["Ru", "8j", 0.0918, 0.6471, 0], ["Sn", "4b", 0.5, 0, 0.25], ["Sn", "8g", 0, 0.2099, 0.25], ["Sn", "8j", 0.1778, 0.0799, 0]]}}, "values": {"formation_energy_eV_per_atom": -0.516, "energy_above_hull_meV_per_atom": 4, "cohesive_energy_eV_per_atom": 4.82, "band_gap_eV": 0.0, "states_at_fermi_level_per_eV_per_atom": 0.22, "unenhanced_sommerfeld_coefficient_mJ_per_K2_per_mol_of_atoms": 0.51, "density_g_per_cm3": 8.67, "volume_Å3_per_atom": 22.5, "magnetic_order": "none", "formation_energy_with_spin_orbit_eV_per_atom": -0.517, "band_gap_with_spin_orbit_eV": 0.0, "states_at_fermi_level_with_spin_orbit_per_eV_per_atom": 0.22, "dimensions_of_bonding": 3, "is_polar": false, "nearest_neighbours_Å": {"Ru–Sn": 2.62, "La–Sn": 3.23}, "neighbours": {"La": "10 Sn at 3.23 to 3.70 Å and 4 Ru (1 at 3.39, 1 at 3.40 and 2 at 3.44 Å)", "Ru1": "6 Sn (4 at 2.69 and 2 at 2.82 Å) and 2 Ru at 3.13 Å", "Ru2": "5 Sn (1 at 2.62, 2 at 2.67 and 2 at 2.71 Å) and 4 La (1 at 3.39, 1 at 3.40 and 2 at 3.44 Å)", "Sn1": "4 Ru at 2.71 Å, 2 Sn at 3.13 Å and 4 La at 3.48 Å", "Sn2": "3 Ru (2 at 2.67 and 1 at 2.82 Å), 4 Sn (2 at 3.00 and 2 at 3.13 Å) and 4 La (2 at 3.43 and 2 at 3.47 Å)", "Sn3": "3 Ru (1 at 2.62 and 2 at 2.69 Å), 2 Sn at 3.00 Å and 4 La (1 at 3.23, 2 at 3.41 and 1 at 3.70 Å)"}, "lowest_mixture_of_other_formulas": [{"formula": "LaRuSn3", "space_group": "Pm-3n", "share_of_atoms": 0.5, "formation_energy_eV_per_atom": -0.564, "structure_is_from": "the Materials Project"}, {"formula": "La2RuSn4", "space_group": "Pnma", "share_of_atoms": 0.35, "formation_energy_eV_per_atom": -0.681, "structure_is_by_analogy": true}, {"formula": "Ru", "share_of_atoms": 0.15}], "energy_above_that_mixture_meV_per_atom": 4}, "notes_on_the_results": {"notes": ["The relaxed crystal is itself among the listed phases, one built by analogy with a form of La₂Ru₃Ge₅.", "No lower state came from starting with parallel spins.", "It has no gap, as the valence and conduction bands overlap, by at least 0.32 eV.", "With spin–orbit coupling it has no gap, as the valence and conduction bands overlap by at least 0.27 eV. Without it there is none, as they overlap by at least 0.32 eV. The two overlaps come from different k-points, so a change in them needn't all be the coupling's."]}, "run_times": {"relaxation_and_ground_state": ["The learned potential PET-MAD, first guess at the structure, which DFT may not use (20 atoms): 12 s on 4 vCPUs (AMD EPYC).", "r²SCAN single point, 2 runs (20 atoms): 27 s (80 k-points, light settings) and 55 s (24 k-points, spin-polarised) on 4 vCPUs (Intel Xeon).", "r²SCAN single point, 3 runs (20 atoms): from 24 s (80 k-points, spin-polarised, light settings) to 38 s (256 k-points) on 16 vCPUs (Intel Xeon), summing to 88 s.", "r²SCAN relaxation (20 atoms, 96 k-points, 6 steps): 43 s on 16 vCPUs (Intel Xeon).", "r²SCAN single point with band energies, 3 runs (20 atoms, 135 k-points): from 11 s (bands at 25 k-points) to 56 s (bands at 117 k-points) on 16 vCPUs, summing to 92 s.", "r²SCAN single point with density of states (20 atoms, 45 k-points, 360-point k-mesh for the density of states): 51 s on 16 vCPUs (Intel Xeon).", "r²SCAN+SOC single point with density of states (20 atoms, 45 k-points, 360-point k-mesh for the density of states): 14 min on 16 vCPUs (Intel Xeon).", "r²SCAN+SOC single point with band energies (20 atoms, 45 k-points, bands at 12 k-points): 54 s on 16 vCPUs (Intel Xeon).", "Together these used 5.4 vCPU-hours."]}}